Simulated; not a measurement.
{"material": "amorphous C₄₀Si₃₉H₂₁ at 2.234 g/cm³", "family": "covalent amorphous films", "design": {"base": "C", "second": "Si", "second_percent": 39, "third": "H", "third_percent": 21, "fourth": null, "fourth_percent": 0, "packing": 92}, "nominal_atomic_percent": {"C": 40.0, "H": 21.0, "Si": 39.0}, "method": "One cell of this glass, which learned potentials quenched from the melt and DFT then relaxed. One cell's values scatter about the glass's. Springs hindered gas molecules from forming while it was hot, and where there is Si they also hinder any O from bonding to C or H. The density is an input. So fast a quench leaves far more dangling bonds than a real film has, and the composition may really crystallise or unmix. VASP then calculated the cells in r²SCAN+rVV10 at one k-point, without spin. A cell counts as relaxed if no force is over 0.15 eV/Å. A learned potential proposes how the ions follow a strain or a field, and directions in which it slides are pinned. That can leave one cell's modulus a fifth too high. The moduli are Voigt's averages, an upper bound. Neighbours are counted within 0.4 Å of the sum of their covalent radii but not across four-membered rings, and their means are over the atoms other than hydrogen. The mean bond length averages each kind of bond's median, and leaves out bonds to hydrogen. The formation energy is from the elements' crystals and molecules, whose runs had their own cutoff and k-meshes, with no correction. The electrons' responses are plain r²SCAN's. The spectrum is of independent electrons on a finer mesh, with the empty bands raised by HSE06's shift. The index is at 633 nm, from ε∞ in a finite field, with that spectrum's dispersion. A defect's absorption can pull a cell's index below √ε∞.", "check_against_measurements": {"summary": "Against measurements on deposited films, at their measured densities, this method's mean error, and its root-mean-square error in a change, were: Young's modulus 15% high and 31% (9 cases, and 4 with no value); index 31% high and 76% (10 cases, and 7 with no value); dielectric constant κ 4% low and 23% (13 cases, and 1 with no value). Over amorphous materials of all sorts, they were 1% high and 2% for 50 bond lengths, and 1% high and 13% for 53 coordination numbers. The index did no better than predicting no change. No formation energy or thermal conductivity was compared.", "properties": {"Young's modulus": {"bar": "missed, with an error in a change of 31%, against a bar of 22% and 143% for predicting no change", "least_change_taken_as_resolved": "37%"}, "dielectric constant κ": {"bar": "missed, with an error in a change of 23%, against a bar of 15% and 40% for predicting no change", "least_change_taken_as_resolved": "27%"}, "mean bond length": {"bar": "missed, with an error in a change of 2.7% among films, against a bar of 2% and 22% for predicting no change", "least_change_taken_as_resolved": "4%"}, "mean coordination number": {"bar": "missed, with an error in a change of 13% (15% among films), against a bar of 10% and 69% for predicting no change", "least_change_taken_as_resolved": "17%"}}, "failed": {"refractive index": "an error in a change of 76%, against a bar of 3.5% and 18% for predicting no change"}}, "atoms_in_the_cell": {"C": 46, "H": 24, "Si": 45}, "density_g_per_cm3": 2.234, "youngs_modulus_gpa": 163.154, "mean_coordination": 3.956, "mean_bond_length_angstrom": 1.912, "formation_energy_ev_per_atom": 0.142, "pressure_gpa": -6.025, "bulk_modulus_gpa": 83.209, "shear_modulus_gpa": 69.534, "hse06_gap_between_levels_at_gamma_ev": 0.458, "failures": ["It gave no response to a field. Its gap in r²SCAN is under 0.25 eV, which is too narrow for a finite field."], "structure_from_the_learned_potential": {"cubic_cell_side_angstrom": 11.101, "positions_angstrom": {"C": [[2.248, 9.035, 1.413], [9.218, 9.157, 6.384], [10.835, 10.38, 0.169], [7.917, 7.864, 3.544], [5.283, 10.925, 2.634], [5.278, 8.009, 1.554], [3.967, 5.101, 8.369], [4.467, 10.902, 5.832], [5.258, 1.972, 0.932], [6.19, 4.191, 6.198], [5.124, 5.124, 0.224], [2.129, 1.471, 4.596], [6.47, 7.251, 6.076], [9.548, 4.769, 10.194], [0.087, 10.576, 3.317], [6.45, 9.54, 8.157], [4.048, 5.444, 4.962], [3.552, 3.403, 2.75], [5.781, 3.174, 9.215], [2.973, 2.955, 10.471], [2.323, 0.803, 1.438], [0.425, 8.748, 8.653], [7.927, 6.484, 0.479], [4.655, 8.302, 4.099], [4.753, 10.273, 11.033], [2.266, 10.797, 9.658], [6.552, 5.499, 3.157], [3.324, 10.473, 8.626], [3.112, 7.482, 10.376], [4.051, 2.659, 6.979], [7.86, 9.73, 0.897], [0.04, 6.978, 0.28], [7.504, 3.614, 0.824], [9.746, 5.325, 2.571], [7.011, 10.137, 5.107], [8.87, 7.95, 9.498], [4.016, 7.885, 7.263], [9.428, 10.745, 8.959], [1.479, 9.77, 6.117], [8.768, 5.526, 5.539], [2.961, 6.46, 2.049], [6.819, 6.095, 8.55], [6.878, 1.134, 7.581], [8.264, 1.577, 10.373], [9.683, 10.538, 3.455], [4.716, 2.787, 3.748]], "H": [[10.023, 8.342, 1.963], [0.838, 2.791, 2.562], [1.553, 2.274, 5.085], [1.524, 4.999, 3.853], [2.142, 3.67, 10.428], [10.819, 5.583, 7.924], [9.27, 0.331, 2.949], [8.859, 0.94, 5.712], [10.9, 0.594, 5.598], [7.279, 1.782, 3.078], [9.588, 6.179, 5.854], [9.361, 2.257, 7.853], [1.743, 6.584, 8.086], [1.163, 5.027, 9.74], [1.48, 8.501, 8.705], [10.246, 2.796, 0.787], [0.655, 1.729, 10.479], [6.286, 0.94, 8.496], [0.197, 7.324, 6.331], [10.7, 5.632, 3.011], [9.166, 4.507, 5.548], [6.357, 8.245, 10.334], [0.14, 3.302, 8.507], [9.718, 4.236, 2.668]], "Si": [[4.596, 7.194, 5.557], [8.554, 1.235, 8.558], [4.181, 0.444, 1.203], [5.577, 4.378, 4.384], [0.983, 11.064, 4.913], [6.11, 7.38, 3.106], [2.933, 5.128, 3.399], [5.284, 10.091, 4.301], [5.853, 1.662, 2.685], [4.175, 3.476, 0.829], [2.053, 1.323, 10.746], [7.697, 8.423, 5.325], [4.278, 4.501, 6.587], [0.975, 10.421, 1.651], [1.735, 7.281, 0.799], [5.904, 7.783, 7.756], [8.863, 9.096, 2.444], [3.887, 3.236, 8.836], [6.78, 5.171, 1.228], [0.279, 10.422, 9.48], [9.047, 10.944, 10.868], [8.347, 5.997, 3.69], [3.591, 8.181, 2.53], [9.025, 3.18, 0.018], [9.74, 5.902, 0.745], [3.17, 9.777, 6.863], [11.009, 4.66, 9.066], [8.525, 9.324, 8.215], [5.01, 10.22, 9.244], [8.838, 10.657, 5.193], [8.276, 6.129, 9.721], [3.072, 9.346, 10.806], [2.137, 2.111, 2.802], [7.203, 5.647, 6.634], [5.553, 4.996, 9.408], [6.63, 2.452, 10.832], [10.603, 8.103, 10.109], [3.822, 1.597, 5.421], [3.122, 6.765, 8.555], [5.986, 2.75, 7.381], [5.964, 9.726, 1.249], [6.216, 10.759, 6.654], [0.052, 8.735, 6.774], [4.273, 6.703, 0.607], [7.697, 8.176, 10.963]]}}, "structure_relaxed_by_dft": {"cubic_cell_side_angstrom": 11.101, "positions_angstrom": {"C": [[2.255, 9.023, 1.419], [9.22, 9.164, 6.383], [10.834, 10.26, 0.107], [7.913, 7.862, 3.55], [5.283, 10.934, 2.644], [5.275, 8.025, 1.562], [3.963, 5.101, 8.378], [4.466, 10.892, 5.843], [5.268, 1.989, 0.944], [6.181, 4.192, 6.2], [5.125, 5.136, 0.221], [2.133, 1.468, 4.591], [6.468, 7.257, 6.07], [9.56, 4.797, 10.187], [0.115, 10.597, 3.336], [6.473, 9.543, 8.165], [4.038, 5.45, 4.967], [3.543, 3.41, 2.762], [5.783, 3.174, 9.223], [2.968, 2.961, 10.491], [2.303, 0.782, 1.429], [0.41, 8.762, 8.65], [7.92, 6.502, 0.477], [4.652, 8.308, 4.111], [4.758, 10.307, 11.036], [2.282, 10.831, 9.605], [6.538, 5.502, 3.151], [3.322, 10.457, 8.614], [3.119, 7.487, 10.377], [4.046, 2.658, 6.994], [7.857, 9.745, 0.899], [0.035, 7.02, 0.324], [7.498, 3.661, 0.781], [9.736, 5.332, 2.573], [7.015, 10.145, 5.102], [8.867, 7.993, 9.518], [4.02, 7.893, 7.277], [9.453, 10.788, 8.934], [1.475, 9.74, 6.103], [8.757, 5.513, 5.535], [2.969, 6.458, 2.05], [6.824, 6.107, 8.546], [6.872, 1.134, 7.579], [8.26, 1.58, 10.384], [9.737, 10.498, 3.477], [4.712, 2.787, 3.768]], "H": [[10.016, 8.309, 1.923], [0.814, 2.773, 2.545], [1.568, 2.295, 5.066], [1.498, 5.005, 3.862], [2.124, 3.665, 10.419], [10.82, 5.312, 7.789], [9.324, 0.184, 2.805], [8.864, 0.957, 5.721], [10.915, 0.652, 5.654], [7.286, 1.808, 3.09], [9.593, 6.169, 5.818], [9.307, 2.326, 7.852], [1.729, 6.6, 8.098], [1.161, 5.086, 9.706], [1.455, 8.464, 8.707], [10.265, 2.831, 0.768], [0.629, 1.638, 10.469], [6.251, 0.926, 8.49], [0.178, 7.29, 6.31], [10.688, 5.644, 3.026], [9.155, 4.487, 5.544], [6.324, 8.244, 10.335], [0.202, 3.162, 8.714], [9.71, 4.238, 2.666]], "Si": [[4.607, 7.193, 5.567], [8.536, 1.262, 8.552], [4.183, 0.458, 1.216], [5.564, 4.392, 4.392], [0.979, 0.005, 4.975], [6.101, 7.386, 3.119], [2.917, 5.137, 3.421], [5.289, 10.092, 4.309], [5.849, 1.666, 2.709], [4.172, 3.499, 0.843], [2.06, 1.334, 10.753], [7.695, 8.426, 5.323], [4.291, 4.502, 6.598], [0.994, 10.394, 1.6], [1.755, 7.256, 0.8], [5.921, 7.78, 7.759], [8.849, 9.052, 2.429], [3.881, 3.239, 8.853], [6.758, 5.214, 1.239], [0.294, 10.461, 9.4], [9.045, 10.942, 10.846], [8.33, 5.986, 3.693], [3.61, 8.187, 2.538], [9.034, 3.196, 11.097], [9.725, 5.917, 0.758], [3.192, 9.726, 6.841], [11.028, 4.583, 9.067], [8.54, 9.346, 8.207], [5.067, 10.242, 9.255], [8.831, 10.671, 5.2], [8.288, 6.169, 9.714], [3.104, 9.334, 10.804], [2.129, 2.111, 2.795], [7.202, 5.653, 6.635], [5.559, 5.003, 9.412], [6.61, 2.455, 10.811], [10.582, 8.25, 10.206], [3.832, 1.599, 5.43], [3.118, 6.764, 8.553], [5.985, 2.749, 7.379], [5.967, 9.748, 1.263], [6.221, 10.749, 6.658], [0.035, 8.698, 6.78], [4.286, 6.711, 0.618], [7.675, 8.197, 10.959]]}}, "run_times": ["melt and quenches on learned NEPs in LAMMPS, and an anneal on PET-MAD-S 1.6, 6 runs (113 to 115 atoms): 4,940 to 6,795 s each on 4 vCPUs (AMD EPYC).", "r²SCAN+rVV10 relaxation in VASP, 6 runs (113 to 115 atoms): 400 to 2,580 s each on 16 vCPUs (AMD EPYC, Intel Xeon).", "r²SCAN response to a field in VASP (115 atoms): 2,000 s on 16 vCPUs (AMD EPYC).", "r²SCAN+rVV10 force constants in VASP (115 atoms): 650 s on 16 vCPUs (Intel Xeon).", "r²SCAN+rVV10 elastic constants in VASP, 6 runs (113 to 115 atoms): 680 to 1,559 s each on 16 vCPUs (AMD EPYC, Intel Xeon).", "HSE06 levels in VASP, 4 runs (114 to 115 atoms): 141 to 842 s each on 16 vCPUs (AMD EPYC, Intel Xeon).", "r²SCAN optical spectrum in VASP, 4 runs (114 to 115 atoms): 452 to 1,406 s each on 16 vCPUs (AMD EPYC).", "r²SCAN response to a field in VASP, with no result, 3 runs: 54 to 273 s each on 16 vCPUs (AMD EPYC, Intel Xeon)."]}